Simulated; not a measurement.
{"formula": "ScGe2TaO8", "space_group": "I-4m2", "property": "second-order optical susceptibility", "method": {"name": "r²SCAN perturbation theory to third order, for the electrons at low frequency with the ions held", "program": "The DFT code, with our own scripts for the figures over directions", "known_error": "In our tests on 17 crystals with gaps over 1.5 eV in r²SCAN, a main entry was typically 15% from the one measured with infrared light and at worst 3 times it, in NaNO₂, and small entries were far rougher."}, "notes": ["The response has local fields but no excitons, and keeps r²SCAN's own gap, which is about 4.4 eV on its k-mesh, though a mesh can miss the band edges.", "d is half of χ⁽²⁾, in Voigt's notation with x, y and z along a, b and c. Symmetry, and Kleinman's at low frequency, gives the entries that aren't listed, and all change sign in the inverted crystal.", "A powder's d is Kurtz and Perry's root mean square over orientations, which ignores phase matching. The largest d is a size, without its sign.", "Miller's ratio is the powder's d over the cube of the mean linear susceptibility.", "The values leave out spin–orbit coupling.", "The remaining notes are on the crystal's structure and ground state.", "In a wide-gap oxide of Ti, V, Nb, Ta, Mo or W, the gap in r²SCAN is typically 0 to 15% below the measured edge of absorption, by our tests."], "structure": {"cell": {"a": 6.572, "c": 6.209}, "sites": [["Sc", "2a", 0, 0, 0], ["Ge", "2b", 0, 0, 0.5], ["Ge", "2c", 0, 0.5, 0.25], ["Ta", "2d", 0, 0.5, 0.75], ["O", "8i", 0.1965, 0, 0.3125], ["O", "8i", 0.3163, 0, 0.9526]], "relaxed_in": "r²SCAN", "starting_structure": "a calculated one from the Alexandria database"}, "values": {"powder_d_pm_per_V": 1.37, "largest_d_with_pump_and_harmonic_polarised_alike_pm_per_V": 1.87, "light_polarised_for_that_d": "at θ = 55° from z and φ = 0° from x", "d_pm_per_V": {"d31": 1.62}, "refractive_indices_for_light_polarised": {"across c": 2.048, "along c": 2.162}, "miller_ratio_pm_per_V": 0.036}, "ground_state": {"method": "r²SCAN", "program": "dft", "energy_above_hull_meV_per_atom": 76, "magnetic_order": "none"}, "run_times": {"this_property": ["r²SCAN DFPT Raman tensors and χ⁽²⁾ with their ground state (12 atoms, 3×3×3 k-mesh, 4×4×4 k-mesh for the density and further k-points of its own for the field's response): 40 s on 16 vCPUs (Intel Xeon)."]}}